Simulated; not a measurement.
{"formula": "Sc2Ir5GaB2", "space_group": "P4/mbm", "property": "Mössbauer parameters", "of": {"nucleus": "193Ir"}, "method": {"name": "r²SCAN", "program": "dft", "known_error": "These runs use's own PAW data, which differ from the ground state's."}, "notes": ["Spin–orbit coupling is left out, which can move the gradients at and beside Ir. In our tests it moved some heavy elements' by next to nothing, and Bi's in Bi₂Se₃ by over half.", "The line was fitted to shifts from −2.26 to +0.26 mm/s, so one outside that range may be further off."], "caution": "Some of these results are doubtful; see the notes after them.", "values": {"sites": {"Ir1": {"isomer_shift_mm_per_s": 0.27, "quadrupole_splitting_mm_per_s": 3.19, "Vzz_1e21_V_per_m2": 20.0, "asymmetry": 0.46, "Vzz_axis": "along c"}, "Ir2": {"isomer_shift_mm_per_s": -0.32, "quadrupole_splitting_mm_per_s": 1.9, "Vzz_1e21_V_per_m2": 11.9, "asymmetry": 0.47, "Vzz_axis": "along c"}}, "mean_isomer_shift_mm_per_s": -0.2}, "structure": {"cell": {"a": 9.366, "c": 3.038}, "sites": [["Sc", "4g", 0.176, 0.676, 0], ["Ir", "2c", 0, 0.5, 0.5], ["Ir", "8j", 0.0702, 0.2163, 0.5], ["Ga", "2a", 0, 0, 0], ["B", "4g", 0.3756, 0.8756, 0]], "relaxed_in": "r²SCAN", "starting_structure": "a calculated one from the Materials Project"}, "ground_state": {"method": "r²SCAN", "program": "dft", "energy_above_hull_meV_per_atom": 0, "magnetic_order": "none"}, "notes_on_the_results": {"notes": ["The parameters are for atoms at rest. Velocities are for the γ ray of 73 keV. The splitting has the sign of eQVzz, for the ground level's tabulated quadrupole moment Q of +751 mb (Stone, IAEA, INDC(NDS)-0833, 2021). A site's number counts its element's sites in the structure's order.", "At Ir2, a coarser mesh of k-points changes the quadrupole splitting by 0.09 mm/s.", "By Löwdin's projections in the DFT code, Ir1's d orbitals hold 7.88 electrons, and dxy + dx²−y² − (dxz + dyz)/2 − dz² is +0.08, with z along the axis of Vzz; Ir2's d orbitals hold 7.98 electrons, and dxy + dx²−y² − (dxz + dyz)/2 − dz² is +0.06, with z along the axis of Vzz. These counts move charge from anions to cations, so they compare only between sites with like neighbours, and to about 0.03 electron. A positive imbalance makes Vzz more positive, but uneven p orbitals, which aren't counted, often outweigh it.", "The isomer shift is against Ir metal, from the density at the nucleus by a straight line that is fitted to the measured shifts of 7 sites. So few sites make the known error itself unsure, and five of them are complex ions, which we calculated in salts of our own choice.", "The remaining notes are on the crystal's structure and ground state.", "The ground state's bands, in r²SCAN, touch or overlap only slightly, and that functional can close a real gap."]}, "run_times": {"this_property": ["r²SCAN single point with electric field gradients (20 atoms, 700 k-points): 6.2 min on 4 vCPUs (Intel Xeon).", "r²SCAN single point with electric field gradients on a coarser k-mesh as a check (20 atoms, 324 k-points): 30 s on 4 vCPUs (Intel Xeon).", "r²SCAN single point (20 atoms, 324 k-points): 19 s on 16 vCPUs (AMD EPYC).", "Together these used 32 vCPU-minutes."]}}